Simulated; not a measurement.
{"property": "adsorption energy", "adsorbate": "SiH4", "adsorbate_name": "silane", "adsorbate_formula": "H4Si", "surface": "bare rutile TiO₂(110)", "series": ["Adsorption of the hydrides of Si, P, S and Cl on bare rutile TiO₂(110), changing the element", "Adsorption of the chlorosilanes on bare rutile TiO₂(110), changing the number of Cl", "Adsorption of the methylsilanes on bare rutile TiO₂(110), changing the number of methyl groups", "Adsorption of the dimethylaminosilanes on bare rutile TiO₂(110), changing the number of amino groups", "Adsorption of the compounds SiX4 on bare rutile TiO₂(110), changing the ligands", "Adsorption of the compounds MH4 on bare rutile TiO₂(110), changing the central atom M", "Adsorption of SiH4 on the bare (110) faces of rutile oxides, changing the metal", "Adsorption of SiH4 on bare TiO₂ and SrTiO₃, changing the form and face", "Adsorption of SiH4 on rutile TiO₂(110), changing how the surface is ended"], "definition": "The energy of the slab with one adsorbate, less those of the relaxed clean slab and the free adsorbate, so that a negative one means binding. It has no zero-point, thermal or spin–orbit term.", "method": "Plane-wave PAW DFT, with a dipole correction and Gaussian smearing of 0.01 eV, extrapolated to none. r²SCAN+rVV10 relaxed the slabs at a cutoff of 570 eV with a shifted 2×2 mesh. rev-vdW-DF2, RPBE-D3, HSE06-D3 and ωB97M-V are self-consistent single points on those structures, at 510 eV (570 for ωB97M-V). D3 is the dftd3 library's, with zero damping for RPBE and Becke–Johnson damping for HSE06. The free adsorbate is in a box, at Γ. The DFT code's cutoffs are the middle of a smooth edge, and its single points have its search for lower electronic states. The slab's runs have no spin, and that with the adsorbate was tested for a magnetic state.", "slab": "The slab was cut from the bulk crystal, with 3 trilayers, of which the lowest is held. Its back has split water, which stands in for the crystal below. Its cell has 78 O, 12 H and 36 Ti, and one adsorbate on one side, which is 0.87 per nm².", "search": "The learned potential PET-MAD with D3 proposed poses from 80 starts and 48 further moves, and a second search proposed other sites for a product. DFT took a few steps in 11 trials, and went on to relax 5. The search was for the whole molecule, and didn't look for its reactions, whose products may lie much lower. Starts were put in contact, so a barrier may lie between the gas and a structure here.", "known_errors": "Against 25 measured energies of small molecules on bare MgO, TiO₂ and ZnO, r²SCAN+rVV10 passed our check. It missed them by 0.12 eV on average (20% of their mean), always binding too strongly, and changes between like cases by 0.08 eV (23%). The other methods' errors in the energies were 9% in rev-vdW-DF2, 17% in RPBE-D3, 24% in HSE06-D3 and 19% in ωB97M-V. None of those adsorbates had Si, so this case counts as unchecked. In 76 adsorptions of molecules on silicon and, less often, its oxide and nitride, mostly weak ones, the mean differences from our values corrected to CCSD(T) were 8% (0.05 eV) for r²SCAN+rVV10, 10% for rev-vdW-DF2, 12% for ωB97M-V, 15% for RPBE-D3 and 17% for HSE06-D3. In 70 random cases, two searches that were at least as thorough as this one differed by over 0.05 eV in five (by up to 1.2 eV, or about 50%), and in a sixth only one of them found a minimum with the molecule whole. So a lower structure is missed in a few per cent or more. In 25 cases, 1.3 to 2 times the area moved the energy by 0.02 eV on average (1%), and 0.19 at most. In 27 cases on nine crystalline faces, a slab half as thick again moved it by 0.01 eV on average (1%) and 0.08 at most, but on rutile TiO₂(110) the thickness moved it by up to 0.3 eV (12%).", "notes": ["Binding on this face swings with the number of layers. On the bare slab, split water is bound about 0.1 eV (8%) more strongly than the mean for six and seven layers, and NH₃ within 2% of it. The slab's highest filled level lies in its lower half, about 0.3 eV inside the upper half's gap."], "doubts": ["Some of these results are doubtful; see the notes after them."], "adsorption_energy_eV": {"r²SCAN+rVV10": -0.48, "rev-vdW-DF2": -0.4, "RPBE-D3": -0.44, "HSE06-D3": -0.57, "ωB97M-V": -0.51}, "agreement": "The 5 functionals agree on the sign. They span 0.17 eV, or 35% of r²SCAN+rVV10's value.", "lower_product_from_another_start": {"about": "So in r²SCAN+rVV10 the whole adsorbate is at best metastable. The barrier to this wasn't calculated and may be high, and other products may lie lower.", "mesh": "This state may have a partly filled band, so it and the clean slab also had single points with a shifted 4×4 mesh. Those move its energy in r²SCAN+rVV10 only by 0.01 eV (1% of the first value), and the first mesh's values are kept.", "binding": "It is split into SiH3 (bonded to the surface's O) and H (bonded to the surface's O). Within the adsorbate 1 Si–H bond opened.", "energy_from_the_same_zero_eV": {"r²SCAN+rVV10": -1.47, "rev-vdW-DF2": -1.39, "RPBE-D3": -1.26, "HSE06-D3": -1.1, "ωB97M-V": null}, "why_null": {"ωB97M-V": "This state may have a partly filled band, which a hybrid with full exchange at long range doesn't suit."}}, "in_r²SCAN+rVV10": {"geometry": {"about": "A bond here is a distance within 0.4 Å of the sum of two covalent radii, or 0.3 Å with H, and a partial one within about 0.7 Å.", "binding": "Its H is near enough to the surface's Ti for a long or partial bond.", "bonds_to_the_surface": {"adsorbate H (which had bonds to 1 Si) to surface Ti (which had bonds to 5 O)": {"ang": [2.39], "bond_index_ICOBI": [0.05]}}, "height_of_its_lowest_Si_over_the_outermost_O_ang": 1.77, "its_most_changed_bonds_free_and_adsorbed_ang": {"Si–H": [[1.481, 1.495], [1.481, 1.495], [1.481, 1.474], [1.481, 1.478]]}, "largest_move_in_the_slab_but_for_H_ang": {"O": 0.08}, "shortest_distance_to_its_periodic_images_ang": 9.08}, "parts_of_the_energy_eV": {"straining_the_slab": 0.03, "straining_the_adsorbate": 0.01, "joining_the_two_in_those_shapes": -0.52}, "rVV10's_term_within_the_whole_eV": -0.21, "bader_charges_e": {"net_on_the_adsorbate's_atoms": 0.06, "at_its_closest_bonds_before_and_after": {"adsorbate H (which had bonds to 1 Si)": [-0.69, -0.7], "surface Ti (which had bonds to 5 O)": [2.33, 2.32]}}, "dipole_of_the_free_adsorbate_debye": 0.0, "shift_of_the_vacuum_level_on_adsorption_eV": -0.39, "vibrations": {"about": "Harmonic and unscaled. The slab is fixed. Modes against the surface are rough, and those under 100 cm⁻¹ aren't listed.", "free_per_cm": [2243, 2243, 2242, 2233, 977, 977, 908, 907, 907], "adsorbed_per_cm": [2288, 2256, 2161, 2146, 982, 977, 909, 907, 877, 445, 238, 206, 110], "change_of_zero_point_energy_on_adsorption_eV": 0.06}, "other_relaxed_structures": [{"binding": "1 of its H is bonded to 1 Ti of the surface.", "closest_bonds": ["adsorbate H (which had bonds to 1 Si) to surface Ti (which had bonds to 5 O), 2.20 Å"], "energy_from_the_same_zero_eV": -0.4}], "structure": {"about": "In Å, from the slab's nearest atom, with z along the outward normal.", "cell_ang": [[10.972, 0.0, 0.0], [3.312, 10.46, 0.0], [0.0, 0.0, 27.0]], "adsorbate": ["Si -1.32 -0.69 3.19", "H -0.16 -0.21 2.38", "H -2.16 0.46 3.58", "H -0.78 -1.42 4.36", "H -2.13 -1.65 2.38"], "nearest_atoms_of_the_slab": ["Ti 0.00 0.00 0.00", "Ti -2.38 -1.74 0.00", "O -0.46 -1.87 0.22", "O -1.92 0.12 0.27", "O 1.92 -0.11 0.29", "O -2.86 -3.61 0.29", "O 0.47 1.86 0.30", "O -4.30 -1.63 0.30", "O -1.91 2.60 1.42", "O -4.29 0.87 1.42", "O -0.48 -4.34 1.42", "O 1.90 -2.60 1.42", "Ti -3.11 1.75 0.35"]}}, "orbital_levels_from_the_vacuum_eV": {"about": "A thin slab's edges differ from a thick crystal's, and may be those of either face. An empty level within 1.2 eV of the vacuum is left out.", "r²SCAN+rVV10": {"clean_slab_over_the_whole_zone": {"highest_filled": -7.53, "lowest_empty": -5.3}, "free_adsorbate": {"highest_filled": -8.83}, "clean_slab_on_the_mesh": {"highest_filled": -7.59, "lowest_empty": -5.22}, "with_the_adsorbate_on_the_mesh": {"highest_filled": -7.2, "lowest_empty": -4.82, "shares_of_those_on_the_adsorbate": [0.0, 0.0]}}, "HSE06": {"clean_slab_over_the_whole_zone": {"highest_filled": -8.26, "lowest_empty": -4.88}, "free_adsorbate": {"highest_filled": -9.45}, "clean_slab_on_the_mesh": {"highest_filled": -8.33, "lowest_empty": -4.82}, "with_the_adsorbate_on_the_mesh": {"highest_filled": -7.93, "lowest_empty": -4.42, "shares_of_those_on_the_adsorbate": [0.0, 0.0]}}}, "notes_on_the_results": {"doubts": ["In the product from another start the highest filled level lies on the slab, and in HSE06 is 3.4 eV above that of the clean one, when both are counted from the vacuum on the slab's far side. That is close to the clean one's gap on the relaxations' mesh (3.5 eV), given that a transfer of charge also shifts the bands. So electrons have probably gone into the slab's conduction band. That energy may then depend more than usual on the coverage and the functional, and a self-trapped state, which could be lower, wasn't searched for."]}, "runs_below": "They are those on the slab with its adsorbate, and any that ran out of memory. The references' had like inputs, and are left out with their warnings. The first steps were stopped after six on purpose, which the DFT code can call a failure.", "run_times": ["search for poses with the learned potential PET-MAD-S 1.6.0 and D3 (131 atoms): 1,627 s on 16 vCPUs (AMD EPYC).", "r²SCAN+rVV10 first steps from several poses in the DFT code, 4 runs (131 atoms): 203 to 870 s each on 8 vCPUs (AMD EPYC).", "r²SCAN+rVV10 relaxation, 4 runs (131 atoms): 81 to 1,009 s each on 8 vCPUs (AMD EPYC).", "relaxations with a learned potential, and not DFT (131 atoms): 22 s on one shared H100.", "r²SCAN+rVV10 forces at displaced structures, for vibrations, in the DFT code (131 atoms): 2,404 s on 8 vCPUs (AMD EPYC).", "r²SCAN+rVV10 single point, 4 runs (131 atoms): 390 to 1,515 s each on 16 vCPUs (AMD EPYC).", "rev-vdW-DF2 and RPBE single points (131 atoms): 78 s on 8 vCPUs (AMD EPYC).", "HSE06 single point, 2 runs (131 atoms): 26 to 202 s each on one H200.", "ωB97M-V single point, 2 runs (131 atoms): 59 to 1,342 s each on one H200.", "rev-vdW-DF2 and RPBE single points (131 atoms): 455 s on 16 vCPUs (AMD EPYC).", "r²SCAN+rVV10 single point (131 atoms): 1,182 s on 32 vCPUs (AMD EPYC)."]}